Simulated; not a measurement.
{"material": "A free film of α (corundum, R-3c) Al2O3 with (10-10) faces, 12 layers of cations thick, at its crystal's own lattice, with 3 × (HF taken up) on each face of the cell", "series": ["A free film of α (corundum, R-3c) Al2O3 with (10-10) faces, 12 layers of cations thick, at its crystal's own lattice, with both faces ended alike. What changes is the ending.", "A free film of α (corundum, R-3c) Al2O3 with (10-10) faces, 12 layers of cations thick, at its crystal's own lattice, with n × (HF taken up) on each face of the cell. What changes is the number n."], "method": "Plane-wave PAW DFT in VASP 6.6.1, with static nuclei and a 600 eV cutoff, on a neutral periodic film of Al48O72F6H6 with 14 Å of vacuum and a dipole correction. It was cut from the crystal's r²SCAN+rVV10 structure (indexed on a cell of 4.750, 4.750 and 12.963 Å at 90.0°, 90.0° and 120.0°), with a face of 4.750 × 12.963 Å at 90.0°. Energies are on a 2×1 k-mesh that is shifted off Γ. There is no vibrational energy, substrate or electrode. The learned potential PET-MAD, with an electrostatic term of ours, relaxed 1318 arrangements of a face on 3 cuts of the crystal, with the inside held, and then 96 whole films. It also relaxed 3 starts made from the forms that like films take at another thickness or strain, in a smaller cell or in a like compound. With steps from PET-MAD, r²SCAN+rVV10 relaxed 5 structures, and this is the lowest that keeps the phase. The others ended +0.00, +0.01, +0.01 and +0.01 eV from it. No larger cell was searched, and no other phase unless this film or a like one fell into it. Every atom was free, with no symmetry. The other functionals' values are single points on that structure and on its crystal's. By our own marks, a film keeps its phase if at most a twentieth of its middle layers' bonds break, as few are new, and as vectors they lie within 0.35 Å of the crystal's on average. A bond that moves by over 1.2 Å counts as broken.", "known_errors": ["We have no measured energy for this sort of ending.", "The crystals' ionisation energies in HSE06, one-shot or self-consistent, against 9 from photoemission on oxides and GaN: 7% off on average (our mark is 10%), and 3 are too large in size; the changes between them are 71% off (mark 50%), and 24 of 27 go the right way. This missed our marks.", "A search with twice the effort, from another seed, found a lower form, by over 0.02 J/m², in 3 of 34 films with an ending or moved ions that keep their phase. The largest gain was 0.09 J/m², or 8% of their mean surface energy.", "The records give the forms so found, but a film with no such start may have missed as much.", "With hydrogen on the faces, the levels depend on which of several nearly tied arrangements is lowest. In 33 of our first 94 watered films with several forms, those within 0.1 eV of each other differed by over 0.5 eV in the vacuum's step, and by up to 1.9 eV, or 30% of an ionisation energy.", "In PBEsol, Quantum ESPRESSO's energies for each area differ from VASP's by 1.1% on average, in 82 of our bare films.", "On average over the 27 of our bare Al2O3 films that had both, one-shot HSE06 differs from self-consistent HSE06 by 0.2% in the energy for each area, +0.06 eV (+0.8%) in the ionisation energy and -0.01 eV (-0.2%) in the gap."], "thickness_at_the_crystal's_density_nm": 1.65, "r²SCAN+rVV10_phase": "Of the 144 bonds that its middle has as cut, it has broken 0, and it has made 0 new. As vectors they lie 0.02 Å from the crystal's. The coordination there is 5.8. So it keeps its phase.", "energies": {"about": "The film's energy over that of its crystal and the gases, for the area of its two faces, so it's their mean. The cell takes up 6 HF, as free molecules at 0 K.", "surface_energy_J_per_m2": {"r²SCAN+rVV10": 0.605, "r²SCAN": 0.439, "PBEsol": 0.472, "LDA": 0.46, "spread_as_percent_of_the_main_value": 27}, "the_compound's_usual_phase": "α (corundum, R-3c)", "the_film's_energy_over_that_phase's_crystal_and_the_gases_meV_per_cation": {"r²SCAN+rVV10": 96.9, "r²SCAN": 70.3, "PBEsol": 75.6, "LDA": 73.7}, "coverage": "4.87 × (HF taken up) per nm²", "energy_of_the_change_from_the_bare_film_eV": {"for": "each (HF taken up)", "r²SCAN+rVV10": -2.632, "r²SCAN": -2.512, "PBEsol": -2.336, "LDA": -2.738, "methods_agree_on_the_sign": "yes"}}, "r²SCAN+rVV10_stress": {"about": "The film's stress beyond its crystal's, as the mean of its two faces. It's positive where a face would shrink, and x is along the cell's first axis.", "surface_stress_N_per_m": {"xx": 0.19, "yy": 1.24, "xy": -0.44}}, "levels_eV": {"the_top's_vacuum_over_the_bottom's": {"r²SCAN+rVV10": 0.0, "r²SCAN": 0.0, "PBEsol": 0.0, "LDA": 0.0}}, "r²SCAN+rVV10_structure": {"about": "Coordinations are Hoppe's effective ones, with their weighted bond lengths. An anion's charge is Bader's, with its hydrogens'. A face's anions are those down to 1.2 Å under its outer layer of cations.", "space_group_within_0.05_A": "P-1", "its_cut_leaves_two_like_faces": true, "the_crystal": {"coordination": 5.8, "bond_A": 1.899, "bader_charge_e": 2.52, "anions": ["6 O on 4 cations at 1.91 Å, -1.68 e"]}, "layers_of_cations_from_the_top": {"coordination": [4.6, 5.5, 5.6, 5.8, 5.8, 5.8, 5.8, 5.8, 5.8, 5.6, 5.5, 4.6], "bond_A": [1.828, 1.883, 1.892, 1.9, 1.9, 1.899, 1.899, 1.9, 1.9, 1.892, 1.883, 1.828], "bader_charge_e": [2.51, 2.52, 2.52, 2.52, 2.52, 2.52, 2.52, 2.52, 2.52, 2.52, 2.52, 2.51]}, "spacings_between_them_A": [1.384, 1.404, 1.363, 1.375, 1.369, 1.375, 1.369, 1.375, 1.363, 1.404, 1.384], "their_changes_from_the_crystal's_percent": [0.9, 2.4, -0.6, 0.3, -0.1, 0.3, -0.1, 0.3, -0.6, 2.4, 0.9], "each_face's_anions_and_any_foreign_ones_inside": {"top": ["1 F on 1 cation at 1.71 Å, -0.85 e", "2 F on 2 cations at 1.86 Å, -0.88 e", "1 O on 2 cations at 1.74 Å, -1.63 e", "2 O on 3 cations at 1.82 Å, -1.64 e", "2 OH on 2 cations at 1.88 Å, -0.83 e", "1 OH on 3 cations at 1.99 Å, -0.84 e"], "bottom": ["1 F on 1 cation at 1.71 Å, -0.85 e", "2 F on 2 cations at 1.86 Å, -0.88 e", "1 O on 2 cations at 1.74 Å, -1.63 e", "2 O on 3 cations at 1.82 Å, -1.64 e", "2 OH on 2 cations at 1.88 Å, -0.83 e", "1 OH on 3 cations at 1.99 Å, -0.84 e"]}, "cell_A": [[4.75, 0.0, 0.0], [0.0, 12.963, 0.0], [0.0, 0.0, 32.8]], "fractional_positions": {"H": "0.8888 0.4695 0.7865; 0.2728 0.9691 0.7582; 0.4060 0.2466 0.7556; 0.0940 0.4201 0.2444; 0.2273 0.6976 0.2419; 0.6113 0.1973 0.2135", "F": "0.1210 0.0775 0.7738; 0.8502 0.2635 0.7680; 0.6157 0.4056 0.7270; 0.8844 0.2611 0.2730; 0.6498 0.4032 0.2320; 0.3791 0.5893 0.2262", "O": "0.0112 0.4764 0.7633; 0.8766 0.7227 0.7511; 0.3117 0.9124 0.7387; 0.2880 0.2493 0.7315; 0.6489 0.0869 0.7255; 0.3639 0.5895 0.7234; 0.8451 0.2516 0.6925; 0.8251 0.9040 0.6898; 0.1873 0.0820 0.6897; 0.8092 0.5802 0.6881; 0.1911 0.7571 0.6874; 0.1432 0.4174 0.6856; 0.6551 0.0822 0.6496; 0.3030 0.9206 0.6478; 0.3462 0.5807 0.6471; 0.6882 0.4170 0.6462; 0.3451 0.2492 0.6440; 0.6620 0.7471 0.6429; 0.8468 0.9169 0.6094; 0.1494 0.4154 0.6079; 0.8045 0.2498 0.6049; 0.1979 0.7511 0.6037; 0.1525 0.0839 0.6014; 0.8475 0.5831 0.6003; 0.3467 0.2500 0.5665; 0.6562 0.7505 0.5660; 0.6941 0.0830 0.5630; 0.3061 0.5834 0.5619; 0.3472 0.9171 0.5600; 0.6518 0.4165 0.5592; 0.1536 0.0835 0.5247; 0.8466 0.5833 0.5238; 0.8069 0.9165 0.5213; 0.1935 0.4165 0.5207; 0.8471 0.2500 0.5178; 0.1541 0.7500 0.5171; 0.3462 0.9166 0.4829; 0.6532 0.4166 0.4822; 0.3069 0.2502 0.4793; 0.6934 0.7502 0.4787; 0.6538 0.0834 0.4762; 0.3467 0.5832 0.4753; 0.8485 0.2502 0.4408; 0.1531 0.7496 0.4401; 0.1943 0.0833 0.4382; 0.8062 0.5837 0.4370; 0.8441 0.9162 0.4340; 0.1537 0.4167 0.4335; 0.6528 0.0835 0.3997; 0.3478 0.5828 0.3986; 0.3024 0.9156 0.3963; 0.6958 0.4169 0.3951; 0.3509 0.2513 0.3921; 0.6535 0.7498 0.3907; 0.8383 0.9196 0.3572; 0.1552 0.4175 0.3560; 0.8121 0.2497 0.3538; 0.1540 0.0860 0.3529; 0.1972 0.7462 0.3522; 0.8451 0.5845 0.3504; 0.3570 0.2493 0.3144; 0.3091 0.9097 0.3127; 0.6911 0.0865 0.3119; 0.3128 0.5847 0.3103; 0.6750 0.7627 0.3103; 0.6550 0.4151 0.3075; 0.1363 0.0772 0.2766; 0.8511 0.5799 0.2745; 0.2120 0.4174 0.2685; 0.1884 0.7543 0.2613; 0.6236 0.9440 0.2489; 0.4889 0.1903 0.2367", "Al": "0.0070 0.6028 0.7354; 0.9851 0.1422 0.7329; 0.9727 0.3536 0.7301; 0.0261 0.8279 0.7265; 0.4966 0.9813 0.6947; 0.5034 0.1805 0.6886; 0.4861 0.4840 0.6877; 0.4917 0.6774 0.6849; 0.0026 0.0210 0.6472; 0.9968 0.3132 0.6469; 0.0037 0.8159 0.6455; 0.9945 0.5169 0.6451; 0.4981 0.8541 0.6059; 0.5009 0.1470 0.6052; 0.4980 0.3512 0.6047; 0.5020 0.6487 0.6028; 0.9998 0.9818 0.5633; 0.0000 0.1853 0.5632; 0.9993 0.4810 0.5622; 0.0018 0.6854 0.5622; 0.5000 0.0187 0.5214; 0.5002 0.3147 0.5212; 0.5008 0.8150 0.5211; 0.5001 0.5183 0.5203; 0.0002 0.1484 0.4797; 0.9996 0.8516 0.4790; 0.0002 0.3519 0.4788; 0.0003 0.6480 0.4787; 0.4985 0.9813 0.4379; 0.5011 0.1857 0.4378; 0.5003 0.4814 0.4369; 0.5005 0.6849 0.4367; 0.9983 0.0180 0.3972; 0.0024 0.3155 0.3953; 0.9994 0.5197 0.3948; 0.0021 0.8126 0.3942; 0.5057 0.1498 0.3549; 0.4966 0.8509 0.3545; 0.5035 0.3535 0.3531; 0.4976 0.6458 0.3528; 0.0085 0.9894 0.3151; 0.0141 0.1827 0.3123; 0.9967 0.4862 0.3114; 0.0035 0.6855 0.3053; 0.4740 0.8388 0.2736; 0.5274 0.3131 0.2700; 0.5149 0.5245 0.2672; 0.4932 0.0640 0.2646"}}, "run_times": ["a crystal's r²SCAN+rVV10 relaxation in VASP, with steps from PET-MAD (10 atoms): 409 s on 8 vCPUs (AMD EPYC).", "a search of the faces with the learned potential PET-MAD, 10 runs (120 to 132 atoms): 308 to 1,105 s each on 16 vCPUs (AMD EPYC, Intel Xeon).", "a film's r²SCAN+rVV10 relaxation in VASP, with steps from PET-MAD, 11 runs (120 to 132 atoms): 899 to 1,656 s each on 32 vCPUs (AMD EPYC, Intel Xeon).", "relaxations with the learned potential PET-MAD, 7 runs (120 to 132 atoms): 36 to 69 s each on 8 vCPUs (AMD EPYC, Intel Xeon).", "a film's single points in VASP, in r²SCAN+rVV10, r²SCAN, PBEsol and the LDA, with Bader's charges by critic2, 2 runs (120 to 132 atoms): 1,541 to 1,621 s each on 32 vCPUs (AMD EPYC, Intel Xeon).", "a crystal's single points in VASP, in r²SCAN+rVV10, r²SCAN, PBEsol and the LDA, with Bader's charges by critic2, 2 runs (10 atoms): 185 to 321 s each on 8 vCPUs (AMD EPYC).", "a molecule's r²SCAN+rVV10 relaxation in VASP, and its single points in the other functionals (2 atoms): 496 s on 16 vCPUs (AMD EPYC).", "a crystal's one-shot HSE06 single point in VASP, after one in r²SCAN+rVV10 (10 atoms): 212 s on 8 vCPUs (AMD EPYC).", "a crystal's one-shot HSE06 single point in VASP, after one in r²SCAN+rVV10 (10 atoms): 375 s on 16 vCPUs (AMD EPYC)."]}